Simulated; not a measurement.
{"formula": "NpS2Cl2", "space_group": "C2/m", "property": "electric field gradients and quadrupole couplings", "method": {"name": "r²SCAN+rVV10", "program": "dft", "known_error": "In our tests on 74 crystals, none a known magnet or with a U, 83 quadrupole couplings lay typically 10% from the measured ones, but small ones can be far off, and in four salts with nearly degenerate d orbitals Fe's Mössbauer splittings were mostly 1.6 to 3 times too large."}, "notes": ["The gradients are for atoms at rest. Vzz is the tensor's principal value of largest size. A coupling is the size of eQVzz/h, for the isotope's tabulated quadrupole moment Q (Stone, IAEA, INDC(NDS)-0833, 2021). A site's number counts its element's sites in the structure's order.", "Spin–orbit coupling is left out, which can move the gradients at and beside Np. In our tests it moved some heavy elements' by next to nothing, and Bi's in Bi₂Se₃ by over half.", "The remaining notes are on the crystal's structure and ground state.", "A partly filled 5f shell has several states in r²SCAN, and a calculation can end in one that is up to 0.1 eV per atom above the lowest, with another gap and another ranking of the magnetic orders.", "The ground state's moments on neptunium are the spins alone, without the orbital moments that spin–orbit coupling brings. The real moments on neptunium, and their order, may be quite different, or they may vanish.", "r²SCAN puts the filled 5f levels of neptunium too high and the empty ones too low, so the real gap may be much wider than r²SCAN's, as it was by 1.5 to 2 eV in our tests of three dioxides.", "r²SCAN+rVV10 can choose the wrong magnetic order, or give one to a crystal that really has none."], "caution": "Some of these results are doubtful; see the notes after them.", "structure": {"cell": {"a": 6.743, "b": 12.81, "c": 6.656, "beta": 113.45}, "sites": [["Np", "4g", 0, 0.1473, 0], ["S", "4i", 0.1297, 0, 0.3303], ["S", "4i", 0.3264, 0, 0.1623], ["Cl", "8j", 0.2351, 0.2002, 0.7565]], "relaxed_in": "r²SCAN+rVV10", "starting_structure": "a calculated one from the Alexandria database"}, "values": {"sites": {"Np": {"Vzz_1e21_V_per_m2": null}, "S1": {"Vzz_1e21_V_per_m2": 21.6, "asymmetry": 0.17, "isotope": "33S", "quadrupole_coupling_size_MHz": 36.3, "highest_NQR_line_MHz": 18.2}, "S2": {"Vzz_1e21_V_per_m2": 21.2, "asymmetry": 0.14, "isotope": "33S", "quadrupole_coupling_size_MHz": 35.6, "highest_NQR_line_MHz": 17.9}, "Cl": {"Vzz_1e21_V_per_m2": -4.14, "asymmetry": 0.96, "isotope": "35Cl", "quadrupole_coupling_size_MHz": 8.17, "highest_NQR_line_MHz": 4.67}}}, "ground_state": {"method": "r²SCAN+rVV10", "program": "dft", "energy_above_hull_meV_per_atom": 58, "magnetic_order": "antiferromagnetic"}, "notes_on_the_results": {"notes": ["In 10²¹ V/m², Vzz comes out as +13.4 (asymmetry 0.70) at Np. That isn't given as a value, since the f shell may be partly filled, and this calculation can't be relied on for which of its orbitals are filled.", "By Löwdin's projections, Cl's p orbital along the axis of Vzz holds 1.84 electrons, and the two across it 1.75 each on average. These counts move charge from anions to cations, so they compare only between sites with like neighbours, and to about 0.03 electron. In our tests an imbalance of under 0.2 electron followed the gradient poorly.", "The gradients are those of the magnetic state, whose order, uneven filling of the orbitals or slight distortion can give a site a gradient or an asymmetry that the structure's symmetry forbids. Where it makes a site's atoms differ, the largest is given. Vzz runs from −4.14 to −4.00 at Cl. An NQR line leaves out the hyperfine field of that order, which would split it.", "Where the asymmetry is near 1, Vzz's sign and axis say little.", "The remaining notes are on the crystal's structure and ground state.", "In its magnetic order, a distortion strains the crystal by up to 0.2% and shifts atoms by up to 0.04 Å, which is averaged out in the structure that is given."]}, "run_times": {"this_property": ["r²SCAN+rVV10 single point with electric field gradients (20 atoms, 96 k-points, spin-polarised): 2.2 min on 16 vCPUs (AMD EPYC).", "r²SCAN+rVV10 single point (20 atoms, 96 k-points, spin-polarised): 2.7 min on 16 vCPUs (AMD EPYC).", "Together these used 79 vCPU-minutes."]}}